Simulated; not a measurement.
{"formula": "Rb2Ag2MgCl6", "space_group": "R-3m", "property": "band gap", "method": {"name": "HSE06, without phonons or spin–orbit coupling, but for the values that name the coupling", "program": "dft"}, "structure": {"cell": {"a": 7.616, "c": 18.362}, "sites": [["Rb", "6c", 0, 0, 0.2312], ["Ag", "6c", 0, 0, 0.4224], ["Mg", "3a", 0, 0, 0], ["Cl", "18h", 0.1479, 0.8521, 0.084]], "relaxed_in": "r²SCAN+rVV10", "starting_structure": "a calculated one from the Alexandria database"}, "values": {"band_gap_eV": 4.08, "gap_type": "direct", "valence_top_at": "Γ", "conduction_bottom_at": "Γ", "least_direct_gap_eV": 4.08, "band_gap_with_spin_orbit_eV": 4.01}, "ground_state": {"method": "r²SCAN+rVV10", "program": "dft", "energy_above_hull_meV_per_atom": 95, "band_gap_eV": 3.16, "magnetic_order": "none"}, "notes_on_the_results": {"notes": ["The gap with spin–orbit coupling is HSE06's, less the 0.07 eV that the coupling takes from the gap in r²SCAN on this structure."], "on_the_method": {"known_error": "In our tests on ten ionic halides to which it gave 4 to 6 eV, HSE06 was 1.1 to 2.6 eV narrower than the measured band gap."}}, "run_times": {"this_property": ["HSE06 single point with band energies (11 atoms, 16 k-points, bands at 2 k-points): 17 s on 16 vCPUs (AMD EPYC).", "r²SCAN single point, 2 runs (11 atoms): 6 s (3×3×3 k-mesh) and 9 s (5×5×5 k-mesh) on 4 vCPUs (Intel Xeon).", "r²SCAN single point with band energies, 2 runs (11 atoms, 3×3×3 k-mesh): 5 s (bands at 3 k-points) and 11 s (bands at 32 k-points) on 4 vCPUs (Intel Xeon).", "r²SCAN+SOC single point with band energies (11 atoms, 3×3×3 k-mesh, with a search for the band edges over many further k-points): 6 s on 16 vCPUs (Intel Xeon).", "Together these used 8.2 vCPU-minutes.", "Of these, the runs added for a study of the band edges with spin–orbit coupling (methods run: r²SCAN, r²SCAN+SOC) used 3.7 vCPU-minutes.", "A calculation may also rest on runs that weren't added for it."]}}